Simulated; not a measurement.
{"formula": "Hf4AlC3", "space_group": "P6_3/mmc", "property": "plasma frequency and Fermi velocity", "method": {"name": "r²SCAN", "program": "The DFT code and BoltzTraP2 26.3.1", "known_error": "In our tests on 28 metals, its plasma frequencies missed the measured ones by 13% in the median and were mostly too high, most of all in the magnets Fe and FeSn, at 1.7 and 2.6 times the measured."}, "notes": ["BoltzTraP2 interpolated the bands from 588 irreducible k-points. The sums over the Fermi surface are at 300 K, without spin–orbit coupling. The plasma frequency is Drude's, unscreened. All electrons are taken to have one mean free path λ, which isn't calculated. Correlations that make electrons heavier are left out."], "values": {"plasma_frequency_eV": 3.37, "rms_fermi_velocity_1e5_m_per_s": 6.25, "resistivity_times_mean_free_path_1e-16_ohm_m2": 27.2, "lowest_plasma_frequency_eV": 1.9, "highest_plasma_frequency_eV": 3.9, "resistivity_times_mean_free_path_along_best_axis_1e-16_ohm_m2": 20.5, "resistivity_times_mean_free_path_along_worst_axis_1e-16_ohm_m2": 79.5}, "structure": {"cell": {"a": 3.287, "c": 24.914}, "sites": [["Hf", "4e", 0, 0, 0.1563], ["Hf", "4f", "1/3", "2/3", 0.0519], ["Al", "2c", "1/3", "2/3", 0.25], ["C", "2a", 0, 0, 0], ["C", "4f", "1/3", "2/3", 0.6097]], "relaxed_in": "r²SCAN", "starting_structure": "a calculated one from the Open Quantum Materials Database"}, "ground_state": {"method": "r²SCAN", "program": "dft", "energy_above_hull_meV_per_atom": 0, "magnetic_order": "none"}, "notes_on_the_results": {"notes": ["The plasma frequency is 3.90 eV in the ab plane and 1.90 along c, with a root mean square of 3.37. On their own k-mesh, these sums have 0.16 states per eV and atom at the Fermi level.", "The resistivity times λ is 20.5 × 10⁻¹⁶ Ω m² in the ab plane and 79.5 along c, with a harmonic mean of 27.2."]}, "run_times": {"this_property": ["r²SCAN single point with band energies, 7 runs (16 atoms, 288 k-points): from 11 s (bands at 48 k-points) to 34 s (bands at 588 k-points) on 16 vCPUs (AMD EPYC), summing to 2.9 min.", "BoltzTraP2, band interpolation and Boltzmann transport, 4 runs (16 atoms, 6 bands): from 8 s (240 irreducible k-points) to 12 s (588 irreducible k-points) on 4 vCPUs (Intel Xeon), summing to 39 s.", "Together these used 48 vCPU-minutes."]}}